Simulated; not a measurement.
{"formula": "Ag6NiF12", "space_group": "R-3", "property": "magnetocrystalline anisotropy and orbital moments", "method": {"name": "r²SCAN with spin–orbit coupling, by second variation with a local stand-in for r²SCAN's exchange–correlation kernel in the spins' response", "program": "dft", "known_error": "On 20 ferromagnetic metals in our tests, given their measured structures and orders, it had the measured easy direction for 15 and the anisotropy constant within a factor of two for 10, but another order can reverse its sign."}, "notes": ["The finest k-mesh has 1,280 points, with 150 empty bands and a smearing of 0.1 eV.", "In the calculated order, spins are parallel out to 3.64 Å, and opposed in all of the Ag–Ni pairs at 3.67 Å and in none of the Ag–Ag pairs at 3.68 Å. The real crystal's pattern can be another.", "An element's sites are numbered as they come in the structure.", "The remaining notes are on the crystal's structure and ground state.", "r²SCAN+U can choose the wrong magnetic order, or give one to a crystal that really has none."], "caution": "The crystal's structure or ground state is in some doubt; see the notes after the results.", "values": {"anisotropy_constant_MJ_per_m3": null}, "structure": {"cell": {"a": 10.104, "c": 9.097}, "sites": [["Ag", "18f", 0.0541, 0.2556, 0.657], ["Ni", "3a", 0, 0, 0], ["F", "18f", 0.0453, 0.1822, 0.8823], ["F", "18f", 0.0207, 0.2393, 0.4096]], "relaxed_in": "r²SCAN+U (U = 2.4 eV on Ni)", "starting_structure": "a calculated one from the Alexandria database"}, "ground_state": {"method": "r²SCAN+U", "program": "dft", "energy_above_hull_meV_per_atom": 14, "magnetic_order": "ferrimagnetic"}, "notes_on_the_results": {"notes": ["None of the figures below is given as a value, since it is an oxide or a halide that comes out as a metal, which is often false and then spoils the anisotropy.", "Spin–orbit coupling is added to the collinear state by second variation. In r²SCAN the spin moments within atomic spheres are Ag 0.38, Ni −1.46, F1 0.04, F2 0.15 μB. This calculation leaves out the U, so its moments and gap differ from the ground state's. The net spin moment gives μ₀M = 0.09 T. The magnetic atoms are taken to be those of Ag and Ni.", "The easy axis comes out as c. Spins at right angles to it, along a, cost 0.41 meV per magnetic atom more, so K = 1.71 MJ/m³, to within about 0.02 from the k-points and their smearing.", "Orbital moments within atomic spheres, in second variation, with the spins along c and then along a, and positive where parallel to the atom's spin: Ag 0.057 and 0.098; Ni 0.055 and 0.062; F1 0.000 and −0.004; F2 −0.006 and −0.007 μB.", "The remaining notes are on the crystal's structure and ground state.", "The crystal comes out as a metal with its U, which suits insulators: a U favours moments, and an order of charges or orbitals that would open a gap can be missed."]}, "run_times": {"this_property": ["r²SCAN single point with force-theorem magnetic anisotropy, 2 runs (19 atoms, 160 k-points, spin-polarised): 70 s and 4.5 min (1,280-point k-mesh for the non-self-consistent bands) on 16 vCPUs (AMD EPYC).", "pymatgen, Ewald sums of magnetic dipoles: 2 s on 4 vCPUs (AMD EPYC).", "Together these used 92 vCPU-minutes."]}}